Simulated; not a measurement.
{"formula": "Ni3Rh2B2", "space_group": "C2/m", "property": "Bader charges", "method": {"name": "r²SCAN, with Bader's analysis of the density", "program": "our DFT code", "known_error": "In our tests on over 100 crystals, our DFT code's and VASP's mean charges of an element differed by 0.01 e in the median, and by about 0.3 e at most, in perchlorates, where our DFT code's match a calculation with all the electrons."}, "notes": ["A Bader charge is not an oxidation state: in a salt it's usually smaller, and in an alloy it also counts how the atoms share the space.", "Our own script averages the atoms' charges, and gives any maximum of the density on a bond between two like atoms of a non-metal or metalloid to those atoms.", "Electrons between the atoms, as in an electride, count as an atom's unless the density has a maximum there."], "values": {"mean_charges_e": {"Ni": 0.12, "Rh": -0.12, "B": -0.06}, "mean_basin_volumes_Å3": {"Ni": 9.7, "Rh": 13.8, "B": 6.7}}, "structure": {"cell": {"a": 8.263, "b": 2.83, "c": 6.524, "beta": 113.13}, "sites": [["Ni", "2a", 0, 0, 0], ["Ni", "4i", 0.1186, 0, 0.4287], ["Rh", "4i", 0.3364, 0, 0.2004], ["B", "4i", 0.344, 0, 0.7628]], "relaxed_in": "r²SCAN", "starting_structure": "a calculated one from the Alexandria database"}, "ground_state": {"method": "r²SCAN", "program": "our DFT code", "energy_above_hull_meV_per_atom": 36, "magnetic_order": "none"}, "run_times": {"this_property": ["Our DFT code, r²SCAN single point with Bader charges (7 atoms, 1,200 k-points, spin-polarised): 2.2 min on 16 vCPUs (AMD EPYC)."]}}